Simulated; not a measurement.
{"subject": "Diffusion of Sb in place of Si, with one Si vacancy, along the (111) twin boundary of NiSi (MnP type)", "series": ["Vacancies, alone or with a guest, diffusing along the (111) twin boundary of NiSi (MnP type), in which the moving element changes", "Diffusion of Sb in place of Si, with one Si vacancy, along grain boundaries of NiSi (MnP type), in which the boundary changes"], "method": "Plane-wave PAW r²SCAN, at a cutoff of 480 eV, with no spin–orbit coupling, zero-point energy, tunnelling or entropy. The periodic cell has 240 sites and one defect, 10.1 Å from its images. Its size is fixed, as are the atoms at its second boundary, 12.7 Å away. The perfect crystal's cell has 96 sites, and meshes that are about as dense. A learned potential proposed the defect's forms and the hops between them, some of several atoms at once, within about 4.5 Å of the boundary. An optimiser of ours then relaxed on r²SCAN's forces the forms that might be lowest, and the forms and saddles of the lowest routes, aiming at 0.03 eV/Å, on 4 k-points and with a Gaussian smearing of 0.25 eV. Those runs had no spin. It passed by those of the host's hops that the potential, corrected by the case's DFT results, put about 0.3 eV or more under their route's top. Hops in which atoms pass from site to site in a ring round the cell, or that take an antisite about half its width from the rest of the defect, were left out. Each relaxed hop was traced from end to end, in steps that move no atom by more than about 1 Å, so a short one may have no points but its ends and its top. No frequencies were calculated. Each energy is a single point on 21 k-points, with a search for lower electronic states, extrapolated from a smearing of 0.15 eV. There the program solves a few k-points and interpolates to the rest, and the search's trials take a coarser mesh. The other methods are such single points on r²SCAN's deciding structures, on 21 k-points, scaled to their own volume of NiSi: PBEsol (360 eV, lengths × 0.9978) and RPBE (360 eV, lengths × 1.0162). Lengths, charges and moments are r²SCAN's. A route is a chain of hops that carries Sb on without end, at least partly along the named direction, and its migration barrier is its highest point over that defect's lowest form. A guest and its vacancy or extra atom travel together, within about half the cell's width, so routes on which they part are left out. Of the host's atoms only Si was sent from site to site, so forms and routes with antisites weren't sought, though any that turned up count. They could raise or lower the barrier. Each migration barrier counts from the lowest state in its own cell, so where the boundary binds the mover it can have a higher one than the crystal and still carry more.", "known_errors": "In random cases without a gap, a second search, twice as hard and on another potential, changed the easiest direction's value by 0.03 eV on average (2% of the mean value), and by over 0.1 eV in 4 of 32, and the other direction's by 0.02 eV on average (1% of the mean value), and by over 0.1 eV in 3 of 32. In tests, mostly of metals' grain boundaries, a new search in a cell of about twice the area changed the easiest direction's value by 0.15 eV on average (8% of the mean value), and by over 0.1 eV in 7 of 12, and the other direction's by 0.13 eV on average (6% of the mean value), and by over 0.1 eV in 3 of 11. One ordered boundary or interface at 0 K isn't a real one, which is more disordered and has many routes. ", "lab_check": "Too few measurements could be compared to pass or fail our migration barriers in conducting compounds. The mean error of r²SCAN was 1.56 eV for 3 loosely measured activation energies of guests in films of TiN (205% of their size, with all of ours too high). Such measurements disagree widely, and a film may have open gaps between its grains.", "clean_boundary": {"method": "r²SCAN", "crystal": "MnP type", "disorientation_deg": 83.43, "energy_J_m2": 0.748, "excess_volume_A": 0.21, "work_of_separation_J_m2": 3.09, "roomiest_hole_radius_A": 2.15, "roomiest_hole_radius_in_the_bulk_A": 1.93, "repeat_in_coincidence_cells": 1, "found_by": "A search of 1,863 trials on interatomic potentials, ranked by the learned PET-MAD, varied the grains' slide, the boundary's number of atoms and its repeat, at the crystal's composition. r²SCAN relaxed the lowest candidates, and this is the lowest of those that ended soundly, or the simplest that ties with it.", "parted_faces": "That work of separation is to the faces that its cut leaves. "}, "doubts": ["At the boundary a lone Si vacancy's lowest route passes through antisites in r²SCAN. Those weren't sought systematically beside the guest, so the guest's barrier may be too high, and its values don't compare with that vacancy's."], "in_the_perfect_crystal": [{"defect": "Sb in place of Si, with one Si vacancy", "searched": {"PET-MAD": {"starts": 53, "forms": 22, "paths": 117}, "r²SCAN": {"forms": 5, "paths": 5, "further_tops_looked_at": 1}}, "forms": [{"form": "A", "Sb": {"neighbours_A": {"Ni": [2.39, 2.43, 2.45, 2.48, 2.52, 2.62], "Si": [2.72]}, "next_atom_beyond_those_A": 3.05, "Voronoi_volume_A3": 15.2, "from_the_nearest_Si_site_A": 0.2, "Bader_charge_e": 0.37}, "emptiest_Si_site_before_it_was_emptied": {"neighbours_A": {"Ni": [2.26, 2.31, 2.31, 2.36, 2.39, 2.39], "Si": [2.65, 2.65]}, "next_atom_beyond_those_A": 3.16, "Voronoi_volume_A3": 12.3}, "nearest_atom_to_that_site_now_A": 2.27, "Sb_to_that_A": 2.45, "over_the_lowest_form_eV": {"r²SCAN": 0.0}}, {"form": "B", "Sb": {"neighbours_A": {"Ni": [2.41, 2.43, 2.44, 2.49, 2.49, 2.5]}, "next_atom_beyond_those_A": 2.79, "Voronoi_volume_A3": 14.1, "from_the_nearest_Si_site_A": 0.05, "Bader_charge_e": 0.38}, "emptiest_Si_site_before_it_was_emptied": {"neighbours_A": {"Ni": [2.26, 2.31, 2.31, 2.36, 2.39, 2.39], "Si": [2.65, 2.65]}, "next_atom_beyond_those_A": 3.16, "Voronoi_volume_A3": 12.3}, "nearest_atom_to_that_site_now_A": 2.25, "Sb_to_that_A": 5.64, "over_the_lowest_form_eV": {"r²SCAN": 0.41}}], "main_hops": [{"hop": 1, "between_forms": ["A", "A"], "atoms_that_move_A": [["Sb", 2.26]], "Sb_at_the_top": {"neighbours_A": {"Ni": [2.3, 2.3]}, "next_atom_beyond_those_A": 2.79, "Voronoi_volume_A3": 16.0, "Bader_charge_e": 0.35}, "top_over_its_two_ends_eV": {"r²SCAN": [0.84, 0.84]}, "top_over_the_lowest_form_eV": {"r²SCAN": 0.84}}, {"hop": 2, "between_forms": ["one that isn't listed", "B"], "atoms_that_move_A": [["Si", 2.41]], "Si_at_the_top": {"neighbours_A": {"Ni": [2.14, 2.15]}, "next_atom_beyond_those_A": 2.47, "Voronoi_volume_A3": 14.3, "Bader_charge_e": 0.63}, "top_over_the_lowest_form_eV": {"r²SCAN": 1.41}}, {"hop": 3, "between_forms": ["A", "B"], "atoms_that_move_A": [["Si", 3.13]], "Si_at_the_top": {"neighbours_A": {"Ni": [2.17, 2.17, 2.19, 2.32], "Si": [2.3, 2.53]}, "next_atom_beyond_those_A": 2.89, "Voronoi_volume_A3": 13.1, "Bader_charge_e": 0.47}, "top_over_its_two_ends_eV": {"r²SCAN": [1.48, 1.07]}, "top_over_the_lowest_form_eV": {"r²SCAN": 1.48}}], "lowest_route_in_any_direction": {"hops_in_a_repeat": 14, "repeat_A": 3.35, "highest_hop": 3, "migration_barrier_eV": {"r²SCAN": 1.48, "PBEsol": 1.57, "RPBE": 1.38}}}], "at_the_boundary": [{"defect": "Sb in place of Si, with one Si vacancy", "searched": {"PET-MAD": {"starts": 242, "forms": 263, "paths": 770}, "r²SCAN": {"forms": 14, "paths": 10, "further_tops_looked_at": 4}}, "forms": [{"form": "A", "Sb": {"height_A": 0.0, "neighbours_A": {"Ni": [2.51, 2.62, 2.62, 2.68, 2.68, 2.9, 2.9], "Si": [2.97, 2.97]}, "next_atom_beyond_those_A": 3.24, "Voronoi_volume_A3": 16.9, "from_the_nearest_Si_site_A": 1.14}, "emptiest_Si_site_before_it_was_emptied": {"height_A": 1.13, "neighbours_A": {"Ni": [2.24, 2.28, 2.33, 2.34, 2.58], "Si": [2.27, 2.55]}, "next_atom_beyond_those_A": 3.12, "Voronoi_volume_A3": 12.8}, "nearest_atom_to_that_site_now_A": 1.14, "Sb_to_that_A": 1.14, "over_the_lowest_form_eV": {"r²SCAN": 0.0}}, {"form": "B", "Sb": {"height_A": 1.35, "neighbours_A": {"Ni": [2.44, 2.44, 2.47, 2.5, 2.53, 2.58], "Si": [2.76, 2.77]}, "next_atom_beyond_those_A": 3.14, "Voronoi_volume_A3": 14.6, "from_the_nearest_Si_site_A": 0.16}, "emptiest_Si_site_before_it_was_emptied": {"height_A": 1.13, "neighbours_A": {"Ni": [2.24, 2.28, 2.33, 2.34, 2.58], "Si": [2.27, 2.55]}, "next_atom_beyond_those_A": 3.12, "Voronoi_volume_A3": 12.8}, "nearest_atom_to_that_site_now_A": 1.44, "Sb_to_that_A": 3.0, "host_atoms_well_off_their_sites": 1, "over_the_lowest_form_eV": {"r²SCAN": 1.52}}, {"form": "C", "Sb": {"height_A": 1.04, "neighbours_A": {"Ni": [2.39, 2.43, 2.5, 2.58, 2.58], "Si": [2.44, 2.82]}, "next_atom_beyond_those_A": 3.2, "Voronoi_volume_A3": 15.7, "from_the_nearest_Si_site_A": 0.25}, "emptiest_Si_site_before_it_was_emptied": {"height_A": 1.3, "neighbours_A": {"Ni": [2.32, 2.32, 2.32, 2.32, 2.33, 2.46], "Si": [2.6, 2.65]}, "next_atom_beyond_those_A": 3.12, "Voronoi_volume_A3": 12.5}, "nearest_atom_to_that_site_now_A": 2.23, "Sb_to_that_A": 2.89, "over_the_lowest_form_eV": {"r²SCAN": 2.4}}], "main_hops": [{"hop": 1, "between_forms": ["one that isn't listed", "one that isn't listed"], "atoms_that_move_A": [["Si", 3.05], ["Si", 1.74]], "Si_at_the_top": {"height_A": 2.12, "neighbours_A": {"Ni": [2.18, 2.18, 2.2, 2.31], "Si": [2.29, 2.52]}, "next_atom_beyond_those_A": 2.83, "Voronoi_volume_A3": 12.4}, "top_over_the_lowest_form_eV": {"r²SCAN": 3.16}}, {"hop": 2, "between_forms": ["one that isn't listed", "B"], "atoms_that_move_A": [["Si", 3.12], ["Si", 1.47], ["Sb", 1.41]], "Sb_at_the_top": {"height_A": 1.14, "neighbours_A": {"Ni": [2.43, 2.44, 2.44, 2.46, 2.53, 2.65], "Si": [2.81, 2.84]}, "next_atom_beyond_those_A": 3.19, "Voronoi_volume_A3": 14.6}, "top_over_the_lowest_form_eV": {"r²SCAN": 3.21}}, {"hop": 3, "between_forms": ["one that isn't listed", "A"], "atoms_that_move_A": [["Si", 3.43], ["Si", 1.57], ["Sb", 1.29], ["Ni", 1.21]], "Sb_at_the_top": {"height_A": 0.98, "neighbours_A": {"Ni": [2.46, 2.47, 2.5, 2.51, 2.7], "Si": [2.47, 2.72]}, "next_atom_beyond_those_A": 3.18, "Voronoi_volume_A3": 15.6}, "top_over_the_lowest_form_eV": {"r²SCAN": 3.22}}, {"hop": 4, "between_forms": ["C", "B"], "atoms_that_move_A": [["Sb", 2.77], ["Si", 1.1]], "Sb_at_the_top": {"height_A": 1.13, "neighbours_A": {"Ni": [2.31, 2.34, 2.57, 2.82], "Si": [2.69, 2.7]}, "next_atom_beyond_those_A": 2.98, "Voronoi_volume_A3": 16.5}, "top_over_its_two_ends_eV": {"r²SCAN": [0.85, 1.72]}, "top_over_the_lowest_form_eV": {"r²SCAN": 3.24}}], "lowest_route_along_[1-10]": {"hops_in_a_repeat": 15, "repeat_A": {"[1-10]": 1.83, "normal to [1-10]": 6.23}, "highest_hop": 4, "migration_barrier_eV": {"r²SCAN": 3.24, "PBEsol": 3.32, "RPBE": 2.96}}, "lowest_route_along_the_normal_to_[1-10]": {"hops_in_a_repeat": 15, "repeat_A": {"[1-10]": 1.83, "normal to [1-10]": 6.23}, "highest_hop": 4, "migration_barrier_eV": {"r²SCAN": 3.24, "PBEsol": 3.32, "RPBE": 2.96}}}], "result": {"in the perfect crystal": {"migration_barrier_eV": {"r²SCAN": 1.48, "PBEsol": 1.57, "RPBE": 1.38}}, "along [1-10]": {"migration_barrier_eV": {"r²SCAN": 3.24, "PBEsol": 3.32, "RPBE": 2.96}}, "along the normal to [1-10]": {"migration_barrier_eV": {"r²SCAN": 3.24, "PBEsol": 3.32, "RPBE": 2.96}}, "segregation_energy_eV_negative_if_bound": {"r²SCAN": -1.72, "PBEsol": -1.99, "RPBE": -1.64}, "easiest_top_over_the_lowest_state_in_the_perfect_crystal_eV": {"r²SCAN": 1.52, "PBEsol": 1.33, "RPBE": 1.32}, "easiest_direction_less_the_perfect_crystal_eV": {"r²SCAN": 1.76, "PBEsol": 1.74, "RPBE": 1.58}, "agreement": "The methods agree on the sign. In r²SCAN, PBEsol and RPBE the migration barrier is higher along the boundary. They span 0.18 eV, or 10% of the largest.", "with_the_segregation_energy_counted": {"about": "That difference plus the segregation energy is the change in the activation energy of the flux that this defect carries, while it's dilute and in equilibrium with the perfect crystal. A strongly bound one soon fills its sites, and then gains less. Another defect may carry more.", "easiest_direction_less_the_perfect_crystal_eV": {"r²SCAN": 0.04, "PBEsol": -0.25, "RPBE": -0.06}, "agreement": "In PBEsol and RPBE that flux has a lower activation energy along the boundary. In r²SCAN the difference is within 0.05 eV of zero. They span 0.29 eV, or 116% of the largest."}, "log10_rates": {"about": "The common logarithm of (kT/h) exp(−E/kT), per second, with that migration barrier as E. The prefactor is assumed, and entropies and correlation are left out, so it may be off by a few powers of ten. It's for a defect that is already there.", "at_100_C": {"easiest direction": {"r²SCAN": -30.9, "PBEsol": -31.9, "RPBE": -27.1, "spread": 4.8}, "perfect crystal": {"r²SCAN": -7.1, "PBEsol": -8.3, "RPBE": -5.7, "spread": 2.6}}, "at_400_C": {"easiest direction": {"r²SCAN": -11.1, "PBEsol": -11.7, "RPBE": -9.0, "spread": 2.7}, "perfect crystal": {"r²SCAN": 2.1, "PBEsol": 1.4, "RPBE": 2.8, "spread": 1.4}}}}, "structures": {"of": "Sb in place of Si, with one Si vacancy, at the boundary, relaxed in r²SCAN", "cell_A": [[10.3848, 6.2326, 0.0], [-7.9396, 6.2326, 0.0], [0.0, 0.0, 25.4229]], "boundary_at_z_A": 12.71, "symbols": "Ni Ni Ni Ni Ni Ni Ni Ni Ni Ni Ni Ni Ni Ni Ni Ni Ni Ni Si Si Si Si Si Si Si Si Si Si Si Si Si Si Si Si Si Si Si Si Si Si Si Si Ni Ni Ni Ni Ni Ni Ni Ni Ni Ni Ni Ni Ni Ni Ni Ni Ni Ni Ni Ni Ni Ni Ni Ni Ni Ni Ni Ni Ni Ni Ni Ni Ni Ni Ni Ni Ni Ni Ni Ni Ni Ni Ni Ni Ni Ni Ni Ni Ni Ni Ni Ni Ni Ni Ni Ni Ni Ni Ni Ni Ni Ni Ni Ni Ni Ni Ni Ni Ni Ni Ni Ni Ni Ni Ni Ni Ni Ni Ni Ni Ni Ni Ni Ni Ni Ni Ni Ni Ni Ni Ni Ni Ni Ni Ni Ni Ni Ni Ni Ni Ni Ni Si Si Si Si Si Si Si Si Si Si Si Si Si Si Si Si Si Si Si Si Si Si Si Si Si Si Si Si Si Si Si Si Si Si Si Si Si Si Si Si Si Si Si Si Si Si Si Si Si Si Si Si Si Si Si Si Si Si Si Si Si Si Si Si Si Si Si Si Si Si Si Si Si Si Si Si Si Si Si Si Si Si Si Si Si Si Si Si Si Si Si Si Si Si Sb", "lowest_form_A": [[-0.79, 5.01, 0.0], [0.1, 1.31, 0.0], [2.18, 2.55, 1.3], [1.4, 5.04, 1.55], [1.4, 5.04, 23.87], [2.18, 2.55, 24.12], [-2.62, 11.25, 0.0], [-1.73, 7.55, 0.0], [0.35, 8.78, 1.3], [-0.43, 11.27, 1.55], [-0.43, 11.27, 23.87], [0.35, 8.78, 24.12], [3.48, 11.25, 0.0], [4.38, 7.55, 0.0], [6.46, 8.78, 1.3], [5.68, 11.27, 1.55], [5.68, 11.27, 23.87], [6.46, 8.78, 24.12], [3.91, 1.01, 1.13], [-0.04, 3.24, 1.3], [3.63, 4.26, 1.33], [1.5, 0.35, 1.65], [1.5, 0.35, 23.77], [3.63, 4.26, 24.09], [-0.04, 3.24, 24.12], [3.91, 1.01, 24.29], [2.08, 7.24, 1.13], [-1.87, 9.48, 1.3], [1.79, 10.5, 1.33], [-0.33, 6.58, 1.65], [-0.33, 6.58, 23.77], [1.79, 10.5, 24.09], [-1.87, 9.48, 24.12], [2.08, 7.24, 24.29], [8.19, 7.24, 1.13], [4.24, 9.48, 1.3], [7.9, 10.5, 1.33], [5.78, 6.58, 1.65], [5.78, 6.58, 23.77], [7.9, 10.5, 24.09], [4.24, 9.48, 24.12], [8.19, 7.24, 24.29], [5.38, 0.01, 2.49], [4.41, 2.53, 2.76], [0.42, 3.7, 3.68], [1.41, 0.01, 4.01], [3.54, 1.25, 5.0], [2.56, 3.74, 5.25], [-1.41, 4.97, 6.21], [5.68, 1.26, 6.56], [1.7, 2.5, 7.49], [0.73, 4.99, 7.76], [2.87, 6.22, 8.7], [3.86, 2.52, 9.04], [-0.12, 3.7, 9.97], [-1.1, 6.2, 10.37], [2.86, 1.19, 11.18], [2.1, 3.72, 11.47], [5.06, 1.22, 12.71], [4.18, 4.92, 12.71], [2.1, 3.72, 13.95], [2.86, 1.19, 14.25], [-1.1, 6.2, 15.05], [-0.12, 3.7, 15.45], [3.86, 2.52, 16.38], [2.86, 6.22, 16.72], [0.73, 4.99, 17.66], [1.7, 2.5, 17.93], [5.67, 1.26, 18.86], [-1.41, 4.97, 19.22], [2.56, 3.74, 20.17], [3.54, 1.25, 20.43], [1.41, 0.01, 21.42], [0.42, 3.7, 21.74], [4.41, 2.53, 22.66], [5.38, 0.01, 22.93], [3.55, 6.25, 2.49], [2.58, 8.76, 2.76], [-1.41, 9.93, 3.69], [-0.42, 6.25, 4.02], [1.71, 7.48, 5.01], [0.73, 9.97, 5.26], [-3.24, 11.2, 6.18], [3.84, 7.5, 6.53], [-0.13, 8.7, 7.52], [-1.11, 11.22, 7.73], [1.03, 12.46, 8.71], [2.0, 8.76, 9.07], [-1.97, 9.93, 9.96], [-2.94, 12.45, 10.22], [1.06, 7.44, 11.27], [0.26, 9.94, 11.42], [3.24, 7.46, 12.71], [2.34, 11.17, 12.71], [0.26, 9.94, 14.0], [1.06, 7.44, 14.15], [-2.94, 12.45, 15.21], [-1.97, 9.93, 15.46], [2.0, 8.76, 16.35], [1.03, 12.46, 16.71], [-1.11, 11.22, 17.69], [-0.13, 8.7, 17.9], [3.84, 7.5, 18.89], [-3.24, 11.2, 19.24], [0.73, 9.97, 20.16], [1.7, 7.48, 20.41], [-0.42, 6.25, 21.41], [-1.41, 9.93, 21.73], [2.58, 8.76, 22.66], [3.55, 6.25, 22.93], [9.66, 6.25, 2.49], [8.69, 8.76, 2.76], [4.7, 9.93, 3.68], [5.69, 6.24, 4.0], [7.82, 7.48, 5.0], [6.84, 9.98, 5.25], [2.87, 11.2, 6.18], [9.95, 7.51, 6.55], [5.98, 8.72, 7.47], [4.99, 11.22, 7.72], [7.12, 12.45, 8.71], [8.12, 8.77, 9.05], [4.14, 9.94, 9.95], [3.15, 12.47, 10.24], [7.14, 7.43, 11.16], [6.34, 9.91, 11.41], [9.34, 7.47, 12.71], [8.3, 11.11, 12.71], [6.34, 9.91, 14.01], [7.14, 7.43, 14.26], [3.15, 12.47, 15.19], [4.14, 9.94, 15.47], [8.12, 8.77, 16.37], [7.12, 12.45, 16.71], [4.99, 11.22, 17.7], [5.98, 8.72, 17.95], [9.95, 7.51, 18.88], [2.87, 11.2, 19.24], [6.84, 9.98, 20.17], [7.82, 7.48, 20.42], [5.69, 6.24, 21.42], [4.7, 9.93, 21.75], [8.69, 8.76, 22.66], [9.66, 6.25, 22.93], [2.13, 2.18, 3.51], [1.81, 5.49, 3.82], [4.28, 4.5, 3.89], [-0.31, 1.54, 4.26], [0.3, 3.45, 5.98], [1.81, 0.51, 6.33], [2.44, 5.73, 6.41], [3.96, 2.79, 6.76], [4.57, 4.68, 8.47], [-0.02, 1.76, 8.84], [2.45, 0.75, 8.91], [2.12, 4.06, 9.27], [2.78, 5.89, 11.03], [0.65, 2.01, 11.38], [4.29, 2.98, 11.41], [4.29, 2.99, 14.02], [0.65, 2.01, 14.04], [2.78, 5.89, 14.39], [2.12, 4.06, 16.15], [2.45, 0.75, 16.51], [-0.02, 1.76, 16.58], [4.57, 4.68, 16.95], [3.96, 2.79, 18.66], [2.44, 5.73, 19.01], [1.81, 0.51, 19.1], [0.3, 3.45, 19.45], [-0.31, 1.54, 21.17], [4.28, 4.5, 21.53], [1.81, 5.48, 21.61], [2.13, 2.18, 21.92], [0.3, 8.41, 3.51], [-0.02, 11.72, 3.82], [2.44, 10.73, 3.9], [-2.14, 7.77, 4.27], [-1.52, 9.66, 5.99], [-0.0, 6.73, 6.36], [0.61, 11.97, 6.4], [2.12, 9.02, 6.78], [2.74, 10.93, 8.47], [-1.83, 7.92, 8.88], [0.62, 6.94, 9.02], [0.3, 10.3, 9.22], [0.94, 12.14, 11.06], [-1.18, 8.22, 11.4], [2.48, 9.24, 11.42], [-1.47, 11.46, 11.58], [-1.47, 11.46, 13.84], [2.48, 9.24, 14.0], [-1.18, 8.22, 14.03], [0.94, 12.14, 14.36], [0.3, 10.3, 16.2], [0.62, 6.94, 16.4], [-1.83, 7.92, 16.54], [2.74, 10.93, 16.95], [2.12, 9.02, 18.64], [0.61, 11.97, 19.02], [-0.0, 6.73, 19.07], [-1.52, 9.66, 19.44], [-2.14, 7.77, 21.16], [2.44, 10.73, 21.52], [-0.02, 11.71, 21.61], [0.3, 8.41, 21.91], [6.41, 8.41, 3.51], [6.09, 11.71, 3.81], [8.56, 10.73, 3.9], [3.96, 7.77, 4.25], [4.57, 9.67, 5.96], [6.1, 6.73, 6.32], [6.72, 11.97, 6.4], [8.24, 9.04, 6.77], [8.87, 10.95, 8.52], [4.26, 7.97, 8.82], [6.73, 6.99, 8.9], [6.4, 10.29, 9.21], [7.02, 12.12, 11.04], [4.92, 8.2, 11.38], [8.58, 9.23, 11.4], [4.62, 11.46, 11.58], [4.62, 11.46, 13.84], [8.58, 9.23, 14.02], [4.92, 8.19, 14.05], [7.02, 12.12, 14.38], [6.4, 10.29, 16.22], [6.73, 6.99, 16.52], [4.26, 7.97, 16.61], [8.87, 10.95, 16.9], [8.24, 9.04, 18.65], [6.72, 11.97, 19.02], [6.1, 6.73, 19.1], [4.57, 9.67, 19.46], [3.96, 7.77, 21.17], [8.56, 10.73, 21.52], [6.09, 11.71, 21.61], [6.41, 8.41, 21.92], [0.38, 5.36, 12.71]], "top_of_the_easiest_route_A": [[-0.79, 5.01, 0.0], [0.1, 1.31, 0.0], [2.18, 2.55, 1.3], [1.4, 5.04, 1.55], [1.4, 5.04, 23.87], [2.18, 2.55, 24.12], [-2.62, 11.25, 0.0], [-1.73, 7.55, 0.0], [0.35, 8.78, 1.3], [-0.43, 11.27, 1.55], [-0.43, 11.27, 23.87], [0.35, 8.78, 24.12], [3.48, 11.25, 0.0], [4.38, 7.55, 0.0], [6.46, 8.78, 1.3], [5.68, 11.27, 1.55], [5.68, 11.27, 23.87], [6.46, 8.78, 24.12], [3.91, 1.01, 1.13], [-0.04, 3.24, 1.3], [3.63, 4.26, 1.33], [1.5, 0.35, 1.65], [1.5, 0.35, 23.77], [3.63, 4.26, 24.09], [-0.04, 3.24, 24.12], [3.91, 1.01, 24.29], [2.08, 7.24, 1.13], [-1.87, 9.48, 1.3], [1.79, 10.5, 1.33], [-0.33, 6.58, 1.65], [-0.33, 6.58, 23.77], [1.79, 10.5, 24.09], [-1.87, 9.48, 24.12], [2.08, 7.24, 24.29], [8.19, 7.24, 1.13], [4.24, 9.48, 1.3], [7.9, 10.5, 1.33], [5.78, 6.58, 1.65], [5.78, 6.58, 23.77], [7.9, 10.5, 24.09], [4.24, 9.48, 24.12], [8.19, 7.24, 24.29], [5.39, 0.01, 2.48], [4.42, 2.52, 2.76], [0.44, 3.68, 3.66], [1.44, 0.0, 4.01], [3.58, 1.22, 5.0], [2.59, 3.72, 5.25], [-1.35, 4.94, 6.13], [5.72, 1.24, 6.54], [1.73, 2.46, 7.52], [0.84, 4.99, 7.64], [2.95, 6.2, 8.65], [3.94, 2.47, 9.02], [0.18, 3.55, 9.51], [-1.03, 6.18, 10.13], [2.95, 1.12, 11.15], [2.1, 3.63, 11.4], [5.02, 1.26, 12.76], [4.14, 4.93, 12.68], [2.01, 3.74, 13.98], [2.75, 1.27, 14.23], [-1.15, 6.25, 15.19], [-0.22, 3.77, 15.45], [3.79, 2.57, 16.38], [2.81, 6.25, 16.69], [0.68, 5.02, 17.69], [1.67, 2.53, 17.94], [5.64, 1.29, 18.89], [-1.44, 4.99, 19.25], [2.53, 3.76, 20.18], [3.52, 1.27, 20.44], [1.4, 0.02, 21.42], [0.41, 3.71, 21.75], [4.4, 2.53, 22.67], [5.38, 0.02, 22.94], [3.56, 6.24, 2.48], [2.59, 8.76, 2.75], [-1.4, 9.91, 3.68], [-0.39, 6.23, 3.99], [1.76, 7.48, 4.96], [0.77, 9.94, 5.22], [-3.18, 11.17, 6.18], [3.92, 7.48, 6.52], [-0.06, 8.68, 7.46], [-1.06, 11.17, 7.74], [1.05, 12.34, 8.68], [2.08, 8.71, 9.0], [-1.92, 9.87, 9.97], [-2.96, 12.42, 10.25], [1.06, 7.44, 11.22], [0.25, 9.91, 11.44], [3.23, 7.46, 12.68], [2.33, 11.16, 12.68], [0.23, 9.94, 14.02], [1.0, 7.45, 14.18], [-2.99, 12.48, 15.19], [-2.02, 9.97, 15.48], [1.97, 8.8, 16.34], [0.98, 12.49, 16.7], [-1.15, 11.24, 17.7], [-0.16, 8.75, 17.95], [3.81, 7.52, 18.89], [-3.27, 11.22, 19.25], [0.71, 9.99, 20.17], [1.69, 7.5, 20.42], [-0.43, 6.26, 21.42], [-1.42, 9.94, 21.75], [2.57, 8.77, 22.67], [3.55, 6.25, 22.94], [9.67, 6.24, 2.48], [8.7, 8.75, 2.75], [4.72, 9.92, 3.67], [5.72, 6.23, 4.0], [7.85, 7.45, 4.98], [6.88, 9.95, 5.24], [2.93, 11.16, 6.16], [9.99, 7.43, 6.49], [6.05, 8.68, 7.48], [5.1, 11.15, 7.76], [7.2, 12.38, 8.74], [8.23, 8.68, 8.96], [4.19, 9.9, 9.94], [3.23, 12.32, 10.21], [7.13, 7.37, 11.23], [6.5, 9.89, 11.51], [9.32, 7.51, 12.69], [8.26, 11.27, 13.16], [6.26, 9.97, 14.06], [7.08, 7.43, 14.24], [3.1, 12.51, 15.21], [4.09, 9.97, 15.47], [8.07, 8.79, 16.4], [7.07, 12.49, 16.79], [4.95, 11.25, 17.73], [5.94, 8.74, 17.97], [9.91, 7.53, 18.88], [2.84, 11.22, 19.24], [6.81, 9.99, 20.19], [7.8, 7.5, 20.43], [5.67, 6.25, 21.42], [4.68, 9.94, 21.76], [8.68, 8.77, 22.67], [9.65, 6.25, 22.93], [2.16, 2.16, 3.51], [1.84, 5.46, 3.8], [4.3, 4.49, 3.89], [-0.28, 1.52, 4.22], [0.34, 3.39, 5.95], [1.88, 0.46, 6.35], [2.52, 5.74, 6.34], [4.0, 2.76, 6.75], [4.67, 4.65, 8.46], [0.04, 1.52, 8.78], [2.54, 0.68, 8.91], [2.31, 4.07, 9.2], [2.68, 5.85, 11.04], [0.75, 1.8, 11.36], [4.31, 2.98, 11.4], [0.33, 5.31, 13.74], [4.24, 3.04, 14.01], [0.55, 2.03, 14.06], [2.74, 5.91, 14.34], [2.07, 4.08, 16.19], [2.4, 0.79, 16.52], [-0.07, 1.8, 16.6], [4.53, 4.73, 16.96], [3.93, 2.81, 18.67], [2.42, 5.75, 19.02], [1.78, 0.54, 19.12], [0.27, 3.47, 19.46], [-0.33, 1.55, 21.17], [4.26, 4.5, 21.53], [1.8, 5.5, 21.61], [2.12, 2.19, 21.92], [0.32, 8.39, 3.49], [0.01, 11.69, 3.8], [2.48, 10.73, 3.88], [-2.12, 7.76, 4.25], [-1.47, 9.64, 5.97], [0.05, 6.71, 6.3], [0.65, 11.91, 6.37], [2.18, 8.99, 6.73], [2.81, 10.86, 8.44], [-1.76, 7.91, 8.82], [0.73, 6.91, 8.95], [0.35, 10.2, 9.23], [0.94, 12.14, 11.05], [-1.16, 8.11, 11.4], [2.49, 9.22, 11.37], [-1.47, 11.43, 11.58], [-1.52, 11.46, 13.84], [2.45, 9.24, 13.97], [-1.23, 8.24, 14.05], [0.91, 12.15, 14.32], [0.26, 10.32, 16.21], [0.58, 7.01, 16.48], [-1.88, 7.99, 16.6], [2.7, 10.96, 16.95], [2.1, 9.05, 18.64], [0.58, 11.99, 19.02], [-0.04, 6.76, 19.1], [-1.56, 9.69, 19.46], [-2.15, 7.78, 21.18], [2.43, 10.74, 21.53], [-0.03, 11.73, 21.61], [0.29, 8.43, 21.92], [6.43, 8.4, 3.5], [6.12, 11.7, 3.81], [8.58, 10.73, 3.87], [4.01, 7.77, 4.23], [4.64, 9.64, 5.97], [6.16, 6.69, 6.34], [6.78, 11.94, 6.41], [8.3, 8.99, 6.72], [8.94, 10.87, 8.4], [4.34, 7.94, 8.82], [6.79, 6.95, 8.98], [6.53, 10.17, 9.29], [7.18, 12.09, 11.14], [4.98, 8.21, 11.38], [4.76, 11.38, 11.58], [4.53, 11.5, 13.84], [8.46, 9.18, 14.04], [4.88, 8.23, 14.04], [6.87, 12.25, 14.52], [6.36, 10.32, 16.26], [6.68, 7.01, 16.52], [4.22, 8.0, 16.61], [8.8, 10.96, 16.96], [8.2, 9.05, 18.68], [6.68, 11.98, 19.06], [6.07, 6.75, 19.11], [4.54, 9.69, 19.47], [3.95, 7.78, 21.17], [8.54, 10.74, 21.53], [6.07, 11.73, 21.62], [6.39, 8.42, 21.92], [-0.68, 4.08, 11.58]]}, "run_times": ["search for forms and paths on the learned potential PET-MAD (239 atoms): 12,330 s on 16 vCPUs (AMD EPYC 9755).", "r²SCAN relaxations of forms, paths and saddles in the DFT code, 13 runs (239 atoms): 10 to 90 s each on one H100.", "force constants on the learned potential PET-MAD, from which DFT's optimiser starts, 10 runs (239 atoms): 101 to 406 s each on 8 vCPUs (AMD EPYC 9755).", "search for forms and paths on the learned potential PET-MAD, 10 runs (95 to 239 atoms): 2 to 598 s each on 8 vCPUs (AMD EPYC, AMD EPYC 9755, Intel Xeon).", "r²SCAN single point, with a search for lower electronic states, in the DFT code, 7 runs (239 atoms): 59 to 62 s each on one H100.", "PBEsol stresses of the perfect crystal, for its lattice, in the DFT code (8 atoms): 54 s on 16 vCPUs (AMD EPYC).", "PBEsol single point, with a search for lower electronic states, in the DFT code, 3 runs (239 atoms): 30 to 32 s each on one H100.", "RPBE stresses of the perfect crystal, for its lattice, in the DFT code (8 atoms): 49 s on 16 vCPUs (AMD EPYC).", "RPBE single point, with a search for lower electronic states, in the DFT code, 3 runs (239 atoms): 33 to 51 s each on one H100.", "r²SCAN single point, with a search for lower electronic states, in the DFT code (240 atoms): 58 s on one H200.", "PBEsol single point, with a search for lower electronic states, in the DFT code (240 atoms): 27 s on one H200.", "RPBE single point, with a search for lower electronic states, in the DFT code (240 atoms): 39 s on one H200.", "r²SCAN relaxations of forms, paths and saddles in the DFT code, 9 runs (95 atoms): 159 to 625 s each on 8 vCPUs (AMD EPYC, AMD EPYC 9755).", "r²SCAN single point, with a search for lower electronic states, in the DFT code, 6 runs (95 to 96 atoms): 413 to 696 s each on 8 vCPUs (AMD EPYC, AMD EPYC 9755).", "PBEsol single point, with a search for lower electronic states, in the DFT code, 3 runs (95 to 96 atoms): 172 to 284 s each on 8 vCPUs (AMD EPYC, AMD EPYC 9755).", "RPBE single point, with a search for lower electronic states, in the DFT code, 3 runs (95 to 96 atoms): 156 to 269 s each on 8 vCPUs (AMD EPYC, AMD EPYC 9755)."]}